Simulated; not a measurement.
{"formula": "Ca2CoScO6", "space_group": "P2_1/c", "property": "magnetic ground state among collinear orders", "method": {"name": "r²SCAN+U (U = 2.3 eV on Co)", "program": "dft", "known_error": "On oxides and halides with a U in our tests, it told rightly whether a magnet has a net moment or is an antiferromagnet in 158 of 184, missed measured ordered moments by 0.3 μB on average, and gave an order to 10 of 11 that really have none. Its competing phases and elements may have used any of our builds. Put on one zero, their energies agreed within 0.13 meV per atom in nine of ten, but about one magnetic run in fifty ended in another state."}, "notes": ["The moments are spins alone, and a site's is that within a sphere whose radius is about 0.4 of its atom's shortest bond.", "A label such as O2 counts that element's sites, in the structure's order.", "In our tests on oxides, the gap in r²SCAN with a U missed measured ones by 0.5 eV on average, and was about as often too wide as too narrow."], "caution": "Some of these results are doubtful; see the notes after them.", "values": {"magnetic_order": "antiferromagnetic", "kind_of_order_is_decided_in_this_method": true, "net_moment_μB_per_formula_unit": 0.0, "site_moments_μB": {"Co": [1.65, -1.65], "O2": [0.03, -0.03]}, "list_of_orders": [{"order": "the ground state's order (spins opposed in all of the Co–Co pairs at 5.34 Å, half at 5.39 Å, half at 5.42 Å and all at 5.45 Å)", "energy_meV_per_magnetic_atom": -1.1}, {"order": "spins opposed in none of the Co–Co pairs at 5.34 Å, half at 5.39 Å, half at 5.42 Å and all at 5.45 Å", "energy_meV_per_magnetic_atom": -1.1}, {"order": "parallel spins", "energy_meV_per_magnetic_atom": 0}, {"order": "spins opposed in none of the Co–Co pairs at 5.34 Å, half at 5.39 Å, half at 5.42 Å and none at 5.45 Å", "energy_meV_per_magnetic_atom": 0.1}]}, "structure": {"cell": {"a": 5.34, "b": 5.452, "c": 9.305, "beta": 124.66}, "sites": [["Ca", "4e", 0.2393, 0.0473, 0.75], ["Co", "2a", 0, 0, 0], ["Sc", "2d", 0.5, 0, 0.5], ["O", "4e", 0.1482, 0.222, 0.4586], ["O", "4e", 0.2379, 0.6946, 0.4601], ["O", "4e", 0.3148, 0.0207, 0.2371]], "relaxed_in": "r²SCAN+U (U = 2.3 eV on Co)", "starting_structure": "a calculated one from the Alexandria database"}, "ground_state": {"method": "r²SCAN+U", "program": "dft", "energy_above_hull_meV_per_atom": 99}, "notes_on_the_results": {"notes": ["By their coarse meshes of k-points, the list's energies can be several meV off.", "Spins are opposed in all of the Co–Co pairs at 5.34 Å and in half at 5.39 Å. The spins form alternating (1 1 −1) layers, 3.8 Å apart.", "This is the lowest state found from 14 collinear starts. The list's distances and energies, per Co, are from rougher runs with fewer k-points, on the structure relaxed from parallel spins. With the full k-points, and relaxed only where that promised a gain, this state lies 1.1 meV per Co below parallel spins. Relaxing this order promised next to no gain, so its structure is the one to which the parallel start relaxed. The list leaves out further states, from +0.5 up.", "The electrons with a U may settle in several states, and this is the lowest that a search found in this cell."]}}